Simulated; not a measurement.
{"formula": "Ta4CN", "space_group": "C2/m", "property": "shifts of the vibrations at Γ with pressure", "method": {"name": "harmonic modes at Γ, from force constants by perturbation theory in r²SCAN, in cells with 2% less and more volume, with the shape and atoms relaxed", "program": "The DFT code, with our own scripts for the modes and their slopes", "known_error": "In our only test on a metal, Sb, the slope was nearly twice the measured one, while in 14 insulators without moments, half of 62 measured slopes, all under 10 cm⁻¹ per GPa, were met within 0.4."}, "notes": ["A Grüneisen parameter is −d ln ν/d ln V, and a slope is that times the frequency over the bulk modulus, both at zero pressure and 0 K.", "In our tests, two codes' Grüneisen parameters differed by up to 0.15 for lines above 170 cm⁻¹, and mostly by up to 0.4 for those from 90 to 150, and none under 90 was compared. For a line near 90 cm⁻¹ that pressure softens fast, they were −5.9 and −4.4.", "In our tests on 20 non-magnetic metals in r²SCAN, 1.5 times the k-points along each axis changed the highest line's Grüneisen parameter by 3% or less in 18, and by 10 and 14% in the other two.", "The cell's angles change too, so the axes' changes needn't add up to the volume's.", "The k-points can move a metal's low modes far: in our tests a denser mesh raised one by half in one metal, and made a large imaginary one real in another.", "The values leave out spin–orbit coupling."], "caution": "Some of these results are doubtful; see the notes after them.", "structure": {"cell": {"a": 11.169, "b": 3.1, "c": 5.368, "beta": 118.79}, "sites": [["Ta", "4i", 0.1279, 0, 0.797], ["Ta", "4i", 0.3736, 0, 0.706], ["C", "2a", 0, 0, 0], ["N", "2d", 0, 0.5, 0.5]], "relaxed_in": "r²SCAN", "starting_structure": "a calculated one from the Alexandria database"}, "values": {"highest_mode_slope_cm-1_per_GPa": 3.0, "highest_mode_gruneisen_parameter": 1.26, "least_gruneisen_parameter_of_modes_from_50_cm-1": 1.0, "modes": [{"frequency_cm-1": 99, "symmetry": "Ag", "allowed_in": "Raman", "gruneisen_parameter": 2.5, "slope_cm-1_per_GPa": 0.9, "kinetic_energy_and_motion": "Ta 100%"}, {"frequency_cm-1": 109, "symmetry": "Bg", "allowed_in": "Raman", "gruneisen_parameter": 2.0, "slope_cm-1_per_GPa": 0.8, "kinetic_energy_and_motion": "Ta 100%"}, {"frequency_cm-1": 132, "symmetry": "Bg", "allowed_in": "Raman", "gruneisen_parameter": 2.4, "slope_cm-1_per_GPa": 1.1, "kinetic_energy_and_motion": "Ta 100%"}, {"frequency_cm-1": 139, "symmetry": "Au", "allowed_in": "infrared", "gruneisen_parameter": 1.0, "slope_cm-1_per_GPa": 0.5, "kinetic_energy_and_motion": "Ta 99%"}, {"frequency_cm-1": 143, "symmetry": "Bu", "allowed_in": "infrared", "gruneisen_parameter": 1.2, "slope_cm-1_per_GPa": 0.6, "kinetic_energy_and_motion": "Ta 99%"}, {"frequency_cm-1": 145, "symmetry": "Ag", "allowed_in": "Raman", "gruneisen_parameter": 2.0, "slope_cm-1_per_GPa": 1.0, "kinetic_energy_and_motion": "Ta 100%"}, {"frequency_cm-1": 194, "symmetry": "Bu", "allowed_in": "infrared", "gruneisen_parameter": 1.82, "slope_cm-1_per_GPa": 1.2, "kinetic_energy_and_motion": "Ta 99%"}, {"frequency_cm-1": 207, "symmetry": "Ag", "allowed_in": "Raman", "gruneisen_parameter": 1.48, "slope_cm-1_per_GPa": 1.1, "kinetic_energy_and_motion": "Ta 100%"}, {"frequency_cm-1": 213, "symmetry": "Ag", "allowed_in": "Raman", "gruneisen_parameter": 1.68, "slope_cm-1_per_GPa": 1.3, "kinetic_energy_and_motion": "Ta 100%"}, {"frequency_cm-1": 520, "symmetry": "Au", "allowed_in": "infrared", "gruneisen_parameter": 1.63, "slope_cm-1_per_GPa": 3.0, "kinetic_energy_and_motion": "N 98%; stretches Ta–N"}, {"frequency_cm-1": 523, "symmetry": "Bu", "allowed_in": "infrared", "gruneisen_parameter": 1.86, "slope_cm-1_per_GPa": 3.5, "kinetic_energy_and_motion": "N 96%; stretches Ta–N"}, {"frequency_cm-1": 553, "symmetry": "Bu", "allowed_in": "infrared", "gruneisen_parameter": 1.62, "slope_cm-1_per_GPa": 3.2, "kinetic_energy_and_motion": "N 97%; stretches Ta–N"}, {"frequency_cm-1": 638, "symmetry": "Bu", "allowed_in": "infrared", "gruneisen_parameter": 1.37, "slope_cm-1_per_GPa": 3.1, "kinetic_energy_and_motion": "C 96%; stretches Ta–C"}, {"frequency_cm-1": 661, "symmetry": "Au", "allowed_in": "infrared", "gruneisen_parameter": 1.15, "slope_cm-1_per_GPa": 2.7, "kinetic_energy_and_motion": "C 98%; stretches Ta–C"}, {"frequency_cm-1": 662, "symmetry": "Bu", "allowed_in": "infrared", "gruneisen_parameter": 1.26, "slope_cm-1_per_GPa": 3.0, "kinetic_energy_and_motion": "C 97%; stretches Ta–C"}], "bulk_modulus_GPa": 280, "percent_change_of_axes_for_1_percent_of_volume": {"a": 0.32, "b": 0.35, "c": 0.34}}, "ground_state": {"method": "r²SCAN", "program": "dft", "energy_above_hull_meV_per_atom": 47, "magnetic_order": "none"}, "notes_on_the_results": {"notes": ["If it's really a metal, free electrons largely hide the infrared lines.", "A separate calculation of its harmonic spectrum, by frozen waves, found no imaginary mode at its own wavevectors."]}, "run_times": {"this_property": ["r²SCAN relaxation in a fixed cell, 9 runs (6 atoms, 1,080 k-points): from 9 s (1 step) to 19 s (4 steps) on 16 vCPUs, summing to 1.8 min.", "r²SCAN DFPT Γ-point phonons with their ground state, 3 runs (6 atoms, 1,080 k-points): 9.6 to 13 min each on 16 vCPUs (Intel Xeon), summing to 33 min.", "Together these used 9.3 vCPU-hours."]}}